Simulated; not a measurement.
{"formula": "La3ZnO6", "space_group": "Cmc2_1", "property": "orbital make-up of the electronic states", "method": {"name": "r²SCAN, with Löwdin's projections of the states", "program": "our DFT code", "known_error": "In our tests on 61 crystals, our DFT code and VASP agreed within 0.05 eV on a centre and 1 point on a share nine times in ten, but another choice of orbitals often changes a share by 10 to 60% of itself, and typically moves a centre by 0.1 eV, or by 0.3 for an early metal's d and 0.7 for a metal's p."}, "notes": ["Our DFT code projects the states on free atoms' orbitals, made orthogonal by Löwdin's method, and our own script averages over energy, so counts and shares are approximate.", "A shell's centre is the mean energy of the middle 80% of its filled states, over all its element's atoms, and its marks are the means around their 10% and 90% points. Its count includes its share of the bonds, so a formally empty shell has one too.", "What a shell has below the lowest energy that is counted, as in the 2s bands of N, O and F, is left out, so its count can be short.", "In our tests against measurement (in arXiv:1505.05245 and arXiv:2007.11150), r²SCAN put the d states of Zn and Cd 1.6 to 3.2 eV too high.", "Energies are from the Fermi level, and states are counted down to −12 eV, or −17 for Zn 3d. A shell may have gaps between its marks, so its centre is a mean and needn't be a level. Weight in a distant band can pull a mark far out, and the centre too.", "Densities of states are of both spins, and are converged to about 5%, except beside narrow peaks and in dips. Those at the Fermi level are averaged over about 0.1 eV, so beside a steep edge they take in its tail.", "The rest of the states lies in shells that aren't named, such as most elements' outer s, or in no orbital, as between the atoms. Most metals' empty p shells aren't projected on, so their neighbours' counts and shares take in part of that weight.", "The d shell of La is wide enough to take in part of the neighbours' states, so its weight in the filled states and at the Fermi level can be too high.", "The f shell of La is empty in the free atom, so its count is mixed in from other states, and its weight in the filled states and at the Fermi level depends much on the projection.", "The remaining notes are on the crystal's structure and ground state.", "Without a U, r²SCAN can turn an insulating oxide or halide with moments into a metal.", "r²SCAN can give a metal moments that are too large, or that the real one lacks, and can choose the wrong order."], "values": {"filled_shells": {"La 5d": {"electrons_per_atom": 1.1, "centre_eV": -1.94, "lower_mark_eV": -3.2, "upper_mark_eV": -0.8}, "La 4f": {"electrons_per_atom": 0.2, "centre_eV": -1.03, "lower_mark_eV": -2.4, "upper_mark_eV": -0.3}, "Zn 3d": {"electrons_per_atom": 9.9, "centre_eV": -4.93, "lower_mark_eV": -5.3, "upper_mark_eV": -2.8}, "O 2p": {"electrons_per_atom": 4.8, "centre_eV": -1.46, "lower_mark_eV": -3.3, "upper_mark_eV": -0.4}}, "states_at_the_fermi_level_per_eV_per_atom": 0.25, "mean_states_per_eV_per_atom_in_ranges_from_the_fermi_level": {"−1.5 to 0 eV": 1.23, "−0.3 to 0 eV": 0.72, "0 to 0.3 eV": 0.29, "0 to 1.5 eV": 0.067}, "shares_at_the_fermi_level_percent": {"O 2p": 86, "Zn 3d": 6, "La 4f": 2, "La 5d": 2, "the rest": 4}, "states_at_the_fermi_level_per_eV_per_atom_of_its_element": {"La 5d": 0.017, "La 4f": 0.02, "Zn 3d": 0.15, "O 2p": 0.35}}, "structure": {"cell": {"a": 9.515, "b": 11.753, "c": 5.7}, "sites": [["La", "4a", 0, 0.106, 0], ["La", "8b", 0.1978, 0.389, 0.0403], ["Zn", "4a", 0, 0.3054, 0.5737], ["O", "4a", 0, 0.2892, 0.2422], ["O", "4a", 0, 0.4629, 0.7069], ["O", "8b", 0.1551, 0.2393, 0.7533], ["O", "8b", 0.1574, 0.0118, 0.2729]], "relaxed_in": "r²SCAN", "starting_structure": "a calculated one from the Alexandria database"}, "ground_state": {"method": "r²SCAN", "program": "our DFT code", "energy_above_hull_meV_per_atom": 89, "magnetic_order": "ferromagnetic"}, "notes_on_the_results": {"notes": ["Within 1.5 eV of the Fermi level the density of states, per eV and atom and averaged over about 0.1 eV, is highest (1.58) at −0.50 eV. It stays above half of that from −2.63 to −0.12 eV. Within 1.5 eV of the Fermi level it is lowest (0.000) at the upper end of that range."]}, "run_times": {"this_property": ["Our DFT code, r²SCAN single point with density of states (20 atoms, 150 k-points, 972-point k-mesh for the density of states, spin-polarised): 3.1 min on 16 vCPUs (AMD EPYC)."]}}